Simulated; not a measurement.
{"material": "amorphous Si₆₃Al₁₆B₁₄Zr₇ oxide", "family": "silicate glasses and oxynitrides", "design": {"base": "Si", "second": "B", "second_percent": 14, "third": "Al", "third_percent": 16, "fourth": "Zr", "fourth_percent": 7, "nitrogen": 0}, "nominal_atomic_percent": {"Al": 5.61, "B": 4.91, "O": 64.91, "Si": 22.11, "Zr": 2.46}, "method": "One cell of this glass, which learned potentials quenched from the melt and DFT then relaxed. One cell's values scatter about the glass's. Springs kept the hot anions from pairing. So fast a quench leaves more disorder than a real glass has, and the composition may really crystallise or unmix. VASP then calculated the cells in r²SCAN+rVV10 at one k-point, without spin. A learned potential proposes how the ions follow a strain or a field, and directions in which it slides are pinned. That can leave one cell's modulus a fifth too high. The moduli are Voigt's averages, an upper bound. Neighbours are counted within 1.32 times the cation's usual distance to its three nearest anions, and their means are over the cations. The mean bond length averages each kind of bond's median. The formation energy is from the elements' crystals and molecules, with no correction. The electrons' responses are plain r²SCAN's. The spectrum is of independent electrons on a finer mesh, with the empty bands raised by HSE06's shift. Tauc's line is fitted where α is 30,000 to 100,000 per cm, and no gap is given where it ends well below the cells' lowest transitions. The index is at 633 nm, from ε∞ in a finite field, with that spectrum's dispersion.", "check_against_measurements": {"summary": "Against measurements on dense films and bulk glasses of oxides and oxynitrides, this method's mean error, and its root-mean-square error in a change, were: density 1% low and 5% (45 cases); Young's modulus 18% low and 21% (29 cases); index 1% high and 3% (34 cases); dielectric constant κ 3% low and 37% (76 cases); Tauc gap 13% low and 23% (31 cases, and 1 with no value). Over amorphous materials of all sorts, they were 1% high and 2% for 50 bond lengths, and 1% high and 13% for 53 coordination numbers. No formation energy or thermal conductivity was compared.", "properties": {"density": {"bar": "met", "least_change_taken_as_resolved": "12%"}, "Young's modulus": {"bar": "missed, with an error in a change of 21% (23% among films), against a bar of 11% and 64% for predicting no change", "least_change_taken_as_resolved": "26%"}, "refractive index": {"bar": "missed, with an error in a change of 4.1% among films, against a bar of 3.5% and 19% for predicting no change", "least_change_taken_as_resolved": "7%"}, "dielectric constant κ": {"bar": "missed, with an error in a change of 37% (45% among films), against a bar of 15% and 90% for predicting no change", "least_change_taken_as_resolved": "57%"}, "Tauc gap": {"bar": "missed, with an error in a change of 23%, against a bar of 9% and 39% for predicting no change", "least_change_taken_as_resolved": "26%"}, "mean bond length": {"bar": "missed, with an error in a change of 2.7% among films, against a bar of 2% and 22% for predicting no change", "least_change_taken_as_resolved": "4%"}, "mean coordination number": {"bar": "missed, with an error in a change of 13% (15% among films), against a bar of 10% and 69% for predicting no change", "least_change_taken_as_resolved": "17%"}}}, "atoms_in_the_cell": {"Al": 5, "B": 5, "O": 65, "Si": 22, "Zr": 3}, "density_g_per_cm3": 2.33, "youngs_modulus_gpa": 49.287, "mean_coordination": 3.914, "mean_bond_length_angstrom": 1.655, "formation_energy_ev_per_atom": -2.95, "bulk_modulus_gpa": 28.607, "shear_modulus_gpa": 20.318, "failures": [], "structure_from_the_learned_potential": {"cubic_cell_side_angstrom": 11.472, "positions_angstrom": {"Al": [[2.447, 1.134, 1.739], [1.776, 6.259, 9.497], [6.828, 4.581, 0.188], [8.555, 2.636, 2.639], [2.304, 4.882, 2.783]], "B": [[0.153, 11.272, 0.669], [2.417, 8.677, 8.159], [9.329, 0.211, 1.585], [2.427, 10.606, 6.542], [8.187, 5.59, 6.763]], "O": [[10.146, 0.737, 9.408], [11.335, 9.381, 2.973], [9.668, 7.973, 11.35], [2.482, 6.277, 1.698], [8.098, 4.054, 10.343], [10.108, 5.374, 0.015], [8.135, 4.458, 5.995], [8.418, 5.435, 8.107], [11.403, 7.026, 1.54], [3.226, 3.288, 10.171], [1.374, 0.27, 0.628], [1.628, 5.981, 4.043], [6.309, 11.021, 0.759], [4.907, 6.825, 1.093], [5.252, 4.022, 0.289], [8.807, 10.115, 10.149], [7.477, 0.679, 9.053], [8.857, 10.32, 1.224], [3.145, 6.121, 10.563], [1.869, 9.652, 7.377], [4.011, 2.411, 5.567], [7.526, 5.766, 3.868], [3.104, 8.441, 0.153], [0.505, 7.917, 5.102], [1.945, 7.364, 8.026], [3.215, 5.002, 6.036], [9.045, 8.026, 4.205], [1.277, 1.502, 3.051], [4.767, 10.044, 4.484], [3.442, 8.915, 9.0], [2.76, 8.849, 3.081], [8.388, 1.019, 2.013], [1.537, 4.746, 8.692], [7.409, 3.108, 3.79], [10.21, 2.709, 3.167], [0.413, 6.906, 10.344], [7.994, 6.827, 6.253], [5.639, 4.442, 5.24], [5.261, 1.374, 7.653], [7.107, 3.111, 8.17], [7.722, 1.147, 6.506], [0.837, 4.036, 2.325], [10.625, 0.496, 1.387], [3.098, 0.198, 7.005], [4.967, 1.568, 11.214], [2.801, 2.594, 7.778], [3.409, 7.999, 5.492], [7.008, 8.498, 1.241], [6.428, 8.045, 4.486], [0.786, 2.344, 9.409], [5.526, 8.331, 10.538], [9.558, 10.999, 5.129], [10.278, 2.742, 11.13], [7.085, 10.224, 5.798], [3.896, 0.163, 1.741], [7.121, 6.244, 11.415], [11.187, 10.153, 11.446], [9.003, 10.601, 7.596], [9.807, 3.207, 8.611], [2.3, 10.391, 5.193], [8.275, 3.794, 1.224], [4.234, 10.647, 10.724], [3.595, 4.084, 3.577], [7.064, 10.271, 3.203], [3.032, 2.705, 1.191]], "Si": [[3.391, 6.851, 0.494], [8.365, 11.148, 6.185], [3.323, 9.311, 4.497], [9.356, 4.007, 11.47], [0.261, 2.673, 2.822], [7.77, 7.165, 4.653], [10.687, 2.244, 9.602], [7.139, 4.388, 4.679], [6.838, 1.555, 7.82], [7.178, 10.034, 1.635], [8.853, 11.284, 9.047], [4.099, 2.925, 0.009], [4.067, 9.084, 10.476], [8.367, 3.939, 8.695], [6.315, 9.652, 4.505], [9.703, 9.55, 11.353], [2.095, 3.285, 9.037], [4.081, 3.986, 5.093], [3.806, 1.65, 6.975], [6.163, 7.466, 0.299], [4.812, 0.118, 0.433], [10.846, 6.831, 0.067]], "Zr": [[1.123, 7.707, 2.953], [2.104, 6.636, 5.918], [10.527, 9.252, 4.645]]}}, "structure_relaxed_by_dft": {"cubic_cell_side_angstrom": 11.476, "positions_angstrom": {"Al": [[2.452, 1.121, 1.737], [1.771, 6.257, 9.498], [6.828, 4.577, 0.198], [8.546, 2.632, 2.637], [2.309, 4.902, 2.783]], "B": [[0.161, 11.258, 0.675], [2.422, 8.681, 8.161], [9.336, 0.206, 1.586], [2.433, 10.606, 6.529], [8.205, 5.599, 6.761]], "O": [[10.132, 0.738, 9.429], [11.371, 9.409, 2.971], [9.663, 7.968, 11.355], [2.47, 6.282, 1.686], [8.097, 4.065, 10.354], [10.106, 5.37, 0.037], [8.14, 4.456, 5.998], [8.438, 5.441, 8.108], [11.389, 7.03, 1.557], [3.224, 3.287, 10.171], [1.387, 0.248, 0.634], [1.64, 5.998, 4.044], [6.32, 11.024, 0.751], [4.894, 6.843, 1.103], [5.248, 4.026, 0.289], [8.793, 10.12, 10.169], [7.463, 0.679, 9.061], [8.86, 10.313, 1.235], [3.144, 6.124, 10.56], [1.877, 9.656, 7.374], [4.004, 2.425, 5.561], [7.551, 5.762, 3.862], [3.088, 8.448, 0.142], [0.504, 7.915, 5.106], [1.94, 7.37, 8.04], [3.211, 5.002, 6.034], [9.068, 8.041, 4.172], [1.278, 1.503, 3.046], [4.774, 10.037, 4.498], [3.45, 8.919, 8.998], [2.784, 8.834, 3.072], [8.392, 1.02, 2.003], [1.535, 4.744, 8.692], [7.415, 3.097, 3.802], [10.211, 2.714, 3.134], [0.413, 6.888, 10.363], [8.041, 6.836, 6.234], [5.645, 4.457, 5.234], [5.259, 1.391, 7.646], [7.112, 3.119, 8.183], [7.729, 1.154, 6.516], [0.842, 4.05, 2.344], [10.634, 0.484, 1.387], [3.101, 0.202, 6.973], [4.972, 1.569, 11.217], [2.783, 2.582, 7.777], [3.404, 7.994, 5.499], [7.008, 8.5, 1.247], [6.45, 8.045, 4.483], [0.781, 2.348, 9.429], [5.519, 8.336, 10.55], [9.562, 11.012, 5.132], [10.276, 2.743, 11.15], [7.093, 10.23, 5.804], [3.911, 0.163, 1.751], [7.107, 6.241, 11.423], [11.183, 10.146, 11.45], [9.001, 10.611, 7.608], [9.813, 3.213, 8.63], [2.297, 10.376, 5.18], [8.257, 3.791, 1.228], [4.231, 10.657, 10.732], [3.604, 4.102, 3.564], [7.066, 10.279, 3.205], [3.027, 2.693, 1.184]], "Si": [[3.382, 6.86, 0.486], [8.369, 11.157, 6.193], [3.334, 9.301, 4.495], [9.351, 4.007, 0.009], [0.265, 2.679, 2.82], [7.8, 7.171, 4.636], [10.685, 2.242, 9.623], [7.149, 4.389, 4.68], [6.836, 1.563, 7.826], [7.182, 10.037, 1.637], [8.84, 11.287, 9.062], [4.097, 2.925, 0.005], [4.062, 9.095, 10.476], [8.372, 3.949, 8.707], [6.327, 9.653, 4.511], [9.697, 9.547, 11.362], [2.09, 3.279, 9.04], [4.089, 3.996, 5.084], [3.802, 1.657, 6.969], [6.159, 7.471, 0.306], [4.822, 0.119, 0.435], [10.841, 6.827, 0.079]], "Zr": [[1.129, 7.716, 2.949], [2.094, 6.631, 5.932], [10.548, 9.27, 4.644]]}}, "run_times": ["melt and quench on the learned potential PET-MAD-S 1.6, 6 runs (97 to 102 atoms): 7,619 to 7,950 s each on 4 vCPUs (AMD EPYC).", "r²SCAN+rVV10 relaxation in VASP, 6 runs (97 to 102 atoms): 229 to 968 s each on 16 vCPUs (AMD EPYC, Intel Xeon).", "r²SCAN response to a field in VASP, 4 runs (97 to 102 atoms): 811 to 1,867 s each on 16 vCPUs (AMD EPYC, Intel Xeon).", "r²SCAN response to a field in VASP (again, by damped steps, as the Born charges had missed their sum rule), 4 runs (97 to 102 atoms): 2,405 to 2,876 s each on 16 vCPUs (AMD EPYC).", "r²SCAN+rVV10 force constants in VASP, 4 runs (97 to 102 atoms): 433 to 682 s each on 16 vCPUs (AMD EPYC).", "r²SCAN+rVV10 elastic constants in VASP, 6 runs (97 to 102 atoms): 586 to 856 s each on 16 vCPUs (Intel Xeon).", "HSE06 levels in VASP, 4 runs (97 to 102 atoms): 100 to 136 s each on 16 vCPUs (Intel Xeon).", "r²SCAN optical spectrum in VASP, 4 runs (97 to 102 atoms): 393 to 449 s each on 16 vCPUs (AMD EPYC, Intel Xeon)."]}